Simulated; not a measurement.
{"property": "core-level binding energies and their shifts (XPS)", "surface": "bare Rh(111)", "species": "SiH3Cl (chlorosilane), after a reaction on the surface. It is split into ClSi (bonded to the surface's Rh) and 3 × H (bonded to the surface's Rh). Within the adsorbate 3 Si–H bonds opened.", "structure_from": "r²SCAN+rVV10 in our DFT code relaxed it, after a search with a learned potential. That search was for the whole adsorbate and met this product on the way, so other products may lie lower, and the barrier to it wasn't calculated. In that functional it lies at -4.17 eV from the clean slab and the free adsorbate.", "series": ["Core levels of the products of the adsorption of the chlorosilanes on bare Rh(111), changing the number of Cl", "Core levels of the products of the adsorption of SiH3Cl on the close-packed faces of bare metals, changing the metal"], "slab": "The slab was cut from the bulk crystal, with 4 atomic layers. The lowest 2 are held at the bulk's places. Here its cell has 64 Rh, Si, 3 H and Cl in all, on 0.99 nm², which makes 1.01 of the added species per nm².", "definition": "A binding energy is the energy that takes one electron out of that atom's core shell, with the other electrons relaxed and the nuclei held, as in the main line of an X-ray photoelectron spectrum (XPS). It counts from the Fermi level. For a shift from a gas, the clean face's work function is added. A shift is this line less the other, so that a positive one is a higher binding energy. Its initial-state part is the change in the depth of the shell's Kohn–Sham level without a hole, and its final-state part is the rest, which is negative where the hole is better screened. Satellites, multiplets and vibrations are left out.", "method": "Plane-wave PAW DFT in VASP 6.6.1, in r²SCAN, RPBE and PBEsol, all on that one structure, with a cutoff of 450 eV, real-space projectors, Gaussian smearing of 0.15 eV, a Γ-centred 3×3 mesh, and the Coulomb kernel cut off across the vacuum. The PAW files are Rh, Si_GW, H and Cl_GW. Each energy is the difference of two self-consistent total energies, with and without the hole (ΔSCF). The hole is spherical and has no spin, and the rest of the core is frozen. The runs have no spin. The electron goes to the Fermi level. Our own classical correction, for a charge and its mirror image with the calculated dipole, takes out the repulsion of the hole's periodic images. Charges are Bader's, from critic2, and count the hole's own. They're only a rough guide to a shift, since a hole makes its atom's basin swell, and the border between two atoms of one element moves easily. So a species' gain of Bader electrons overstates what the hole draws from the slab, most of all where its atom is bonded to the surface. A bond here is a distance within about 0.4 Å of the sum of two covalent radii. For H that is 0.3 Å, so a line's fragment may be named without an H that bridges to the surface.", "scale": "The calculation gives only differences, so each functional is made to match one measured line of each element, which no shift depends on: Si 2p3/2 at 107.1 eV in SiH4 gas (our estimate from the 107.3 eV that Ozaki et al., 2016 give for Si 2p, which we take for the doublet's centre); Cl 2p3/2 at 207.39 eV in HCl gas (as given by Beach, 1985); Rh 3d5/2 at 307.2 eV from the Fermi level in rhodium (as given by the X-Ray Data Booklet).", "known_errors": "Our lab check was on faces of metals, clean and with atoms or small molecules. r²SCAN missed 19 measured shifts of the substrate's own top atoms by 0.07 eV on average, or 20% of their mean size (RPBE by 0.06 eV and PBEsol by 0.06 eV), and by 0.1 at most, and had the right sign in 15 of the 15 of 0.2 eV or more. It missed 34 binding energies by 0.20 eV on average, or 0.05% (RPBE by 0.26 eV and PBEsol by 0.27 eV), and by 0.7 at most. In a change of those from one species or surface to another it missed by 0.29 eV, or 23% of the changes' mean size. That met our own marks. It had no case like this one, with such a species on this sort of substrate, so these values' errors may be larger. On the molecules by which we chose the PAW files, r²SCAN's shifts differed on average from those of all-electron PySCF, whose whole core relaxes, by 0.18 eV for Si (7%; 6 molecules; 0.11 eV in the final-state part alone) and 0.09 eV for Cl (3%; 7 molecules; 0.03 eV in the final-state part alone). No all-electron calculation has tested the frozen core of Rh. In tests on Al, Cu or Ru, a line moved by 0.02 eV on average and 0.07 at most with the holes twice as far apart, at the same coverage (6 holes, in PBEsol); by 0.01 eV on average and 0.02 at most with a finer k-mesh (6 holes, in PBEsol); by 0.04 eV on average and 0.14 at most with a cutoff of 600 eV and exact projectors (6 holes, in r²SCAN). At the top of a tall species the holes' distance moved one by 0.11 eV. No thicker slab of a metal was tested. No shift of a surface species from a free molecule was checked against measurements, and such a one also has the error of the face's vacuum level. The lines are for this coverage, and include the field of the species in the other cells. In three PBEsol tests outside metals, a quarter of the coverage moved a line by 0.14 to 0.37 eV, or 14 to 27% of the species' change to the vacuum level. A line also depends on its structure: bonds 0.02 Å shorter moved one molecule's Hf 4f by 0.22 eV.", "substrate": {"about": "Its own lines are of a hole in a supercell of 64 atoms of the bulk crystal, at the slab's calculated lattice. The scales' crystals have lattices of their own, so even a pure metal's line can differ a little from the one that sets its scale.", "binding_energy_eV": {"Rh 3d5/2": {"r²SCAN": 307.22, "RPBE": 307.22, "PBEsol": 307.22}}, "clean_face's_work_function_eV": {"r²SCAN": 5.14, "RPBE": 4.97, "PBEsol": 5.29}, "work_function_with_the_species_in_r²SCAN_eV": 5.18}, "lines": [{"line": "Si 2p3/2", "atom": "Si1", "which_is": "Si in ClSi, bonded to Cl, and to 3 Rh of the surface", "atoms_like_it_with_itself": 1, "bond_lengths_ang": {"Cl": [2.03], "surface Rh": [2.27, 2.27, 2.27]}, "height_over_the_clean_face's_outermost_heavy_atom_ang": 1.7, "binding_energy_eV": {"r²SCAN": 99.7, "RPBE": 99.73, "PBEsol": 99.83}, "shifts": [{"from": "free SiH3Cl's Si bonded to 3 H and Cl", "eV": {"r²SCAN": -3.22, "RPBE": -3.27, "PBEsol": -2.87}, "initial-state_part_in_r²SCAN_eV": 0.63, "final-state_part_in_r²SCAN_eV": -3.85}], "in_r²SCAN": {"bader_charge_without_and_with_the_hole_e": [1.7, 0.69], "species'_gain_of_bader_electrons_with_the_hole": 1.78, "correction_for_the_hole's_images_already_included_eV": 0.0}}, {"line": "Cl 2p3/2", "atom": "Cl2", "which_is": "Cl in ClSi, bonded to Si", "atoms_like_it_with_itself": 1, "bond_lengths_ang": {"Si": [2.03]}, "height_over_the_clean_face's_outermost_heavy_atom_ang": 3.7, "binding_energy_eV": {"r²SCAN": 199.15, "RPBE": 199.17, "PBEsol": 199.12}, "shifts": [{"from": "free SiH3Cl's Cl bonded to Si", "eV": {"r²SCAN": -1.98, "RPBE": -2.08, "PBEsol": -1.87}, "initial-state_part_in_r²SCAN_eV": 0.72, "final-state_part_in_r²SCAN_eV": -2.7}], "in_r²SCAN": {"bader_charge_without_and_with_the_hole_e": [-0.74, -0.07], "species'_gain_of_bader_electrons_with_the_hole": 0.86, "correction_for_the_hole's_images_already_included_eV": -0.11}}, {"line": "Rh 3d5/2", "atom": "Rh3", "which_is": "surface Rh bonded to H and 9 Rh, and to Si of the species", "atoms_like_it_with_itself": 3, "bond_lengths_ang": {"H": [1.77], "Rh": "2.67 to 2.76", "species Si": [2.27]}, "height_over_the_clean_face's_outermost_heavy_atom_ang": 0.1, "binding_energy_eV": {"r²SCAN": 307.06, "RPBE": 307.03, "PBEsol": 306.99}, "shifts": [{"from": "the substrate's own line", "eV": {"r²SCAN": -0.16, "RPBE": -0.19, "PBEsol": -0.23}, "initial-state_part_in_r²SCAN_eV": -0.43, "final-state_part_in_r²SCAN_eV": 0.27}], "in_r²SCAN": {"bader_charge_without_and_with_the_hole_e": [-0.32, -0.36], "correction_for_the_hole's_images_already_included_eV": 0.0}}, {"line": "Rh 3d5/2", "atom": "Rh4", "which_is": "surface Rh bonded to H and 9 Rh", "atoms_like_it_with_itself": 6, "bond_lengths_ang": {"H": [1.87], "Rh": "2.61 to 2.74"}, "height_over_the_clean_face's_outermost_heavy_atom_ang": 0.0, "binding_energy_eV": {"r²SCAN": 306.83, "RPBE": 306.83, "PBEsol": 306.82}, "shifts": [{"from": "the substrate's own line", "eV": {"r²SCAN": -0.39, "RPBE": -0.39, "PBEsol": -0.4}, "initial-state_part_in_r²SCAN_eV": -0.43, "final-state_part_in_r²SCAN_eV": 0.04}], "in_r²SCAN": {"bader_charge_without_and_with_the_hole_e": [0.0, -0.12], "correction_for_the_hole's_images_already_included_eV": 0.0}}], "agreement_of_the_functionals": {"shifts_whose_sign_they_agree_on": 4, "shifts_whose_sign_they_disagree_on": 0, "their_mean_span": "0.17 eV, or 12% of the shifts' mean size"}, "clean_face's_top_atoms'_binding_energies_in_r²SCAN_eV": ["Rh bonded to 9 Rh, 0.0 Å deep: 306.79", "Rh bonded to 12 Rh, 2.2 Å deep: 307.41"], "structure": {"about": "In Å, with z along the outward normal. The atoms with lines are numbered, and the rest of the species and the slab's nearest atoms follow.", "cell_ang": [[10.714, 0.0, 0.0], [-5.357, 9.279, 0.0], [0.0, 0.0, 21.0]], "atoms": ["Si1 0.00 0.00 0.00", "Cl2 0.00 0.00 2.03", "Rh3 1.38 -0.80 -1.61", "Rh4 -2.68 -3.13 -1.69", "H 2.68 -1.55 -0.66", "H -2.70 -1.56 -0.68", "Rh -1.38 -0.80 -1.61", "Rh 0.00 1.59 -1.61", "Rh -3.98 -5.39 -1.69", "Rh -2.68 -4.64 -3.87", "Rh -1.33 -5.42 -1.73", "Rh -4.01 -2.32 -3.86", "Rh 2.69 -3.13 -1.69", "Rh 4.05 -0.77 -1.69", "Rh -1.32 -2.32 -3.86", "Rh 0.00 -3.13 -1.71", "Rh -5.35 -3.09 -1.71", "Rh 2.72 1.56 -1.71", "Rh 1.34 -2.32 -3.86", "Rh 2.68 0.00 -3.86", "Rh 0.01 0.00 -3.84", "Rh -4.06 -0.76 -1.69", "H 0.00 3.12 -0.68", "Rh -2.72 1.57 -1.71"]}, "run_times": ["the ground state of a slab in VASP, in PBEsol and then RPBE and then r²SCAN (69 atoms): 2,131 s on 16 vCPUs (AMD EPYC).", "a core hole of a slab in VASP, in PBEsol and then RPBE and then r²SCAN, 4 runs (69 atoms): 1,340 to 3,308 s each on 16 vCPUs (AMD EPYC)."]}